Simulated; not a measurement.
{"material": "amorphous SiO₂/largely crystalline HfO₂ with an oxide layer of 50% Lu and 50% Ti", "family": "dipole layers between amorphous silica and largely crystalline hafnia", "design": {"dopant": "Lu", "codopant": "Ti", "share": 50}, "added_cations_1e14_per_cm2": {"Lu": 3.63, "Ti": 3.63}, "method": "Learned potentials made this structure. NEP89 quenched the two films, and PET-MAD relaxed them, and then, with every mass set to 25 u, melted the middle of the stack at 5000 K, held it at 3200 K for 4.5 ps, cooled it to 1400 K in 9 ps and then to 100 K, and relaxed it. r²SCAN at 500 eV (PAW, Γ point, dipole correction) then relaxed it for up to 12 steps, towards 0.12 eV/Å. Atoms tagged 0 stayed where the potentials put them, and those tagged 2 moved as one body. The undoped stacks' and crystalline oxides' values were calculated beforehand in the DFT code, with the same PAW files. A threshold shift is the vacuum step of a blank, which is the same stack with a layer of HfO₂, less this stack's.", "check_against_measurements": "This method missed its check: for six elements, differences between mean shifts were 0.32 V off, where 0.25 was allowed and predicting no change gives 0.44. That supports a large change's direction, and not its size. The other quantities are unchecked. No measured shift was compared for Lu. Measured with Ti alone, in other stacks: about +0.25 V for 1 nm of its oxide (Maeng et al., Applied Physics Letters 96, 082905, 2010).", "limits": "There is no silicon channel, gate metal or fixed charge, and the layer was put at the interface by hand. The potentials have no explicit long-range electrostatics. PET-MAD's energies favour large dipoles more than r²SCAN's do, so it probably exaggerates differences between layers. The slab's free faces can set its gap. The melt's height is fixed by an assumed volume for each oxide, which the added thickness mostly repeats.", "note": "This is one small glass. Its step scatters from glass to glass by 0.6 to 1.2 V, depending on the layer, so only the mean of many is a prediction. A state's shares are as the DFT code divides it among the atoms, and another division would give other shares.", "zero_of_the_shifts": "The blank only adds HfO₂ to HfO₂, which should shift nothing, yet its vacuum step lies 0.26 ± 0.05 V from that of the stack with no layer, for an unknown cause. So the zero of these shifts is unsure by about that much, and those from the blank were mostly more negative than the measured ones. This layer's mean shift is negative from the blank and positive from the stack with no layer, so the calculation doesn't show which way it moves a threshold.", "threshold_shift_of_all_cells_V": {"mean": -0.128, "standard_error": 0.069, "cells": 127, "mean_from_the_stack_with_no_layer": 0.135}, "r2SCAN": {"vacuum_step_hafnia_less_silica_eV": -0.722, "slab_gap_eV": 3.478, "highest_filled_state_shares": {"O": 0.95, "Si": 0.0, "Hf": 0.05, "Ti": 0.0, "Lu": 0.0}, "lowest_empty_state_shares": {"O": 0.2, "Si": 0.01, "Hf": 0.01, "Ti": 0.77, "Lu": 0.01}, "threshold_shift_V": -0.968, "largest_force_left_eV_per_angstrom": 0.11, "dopants": {"Lu": {"effective_coordination_number": 4.7, "oxygen_bond_angstrom": 2.2, "share_of_its_oxygens_on_Si": 0.44, "share_of_its_oxygens_on_Hf": 0.39}, "Ti": {"effective_coordination_number": 4.38, "oxygen_bond_angstrom": 1.858, "share_of_its_oxygens_on_Si": 0.29, "share_of_its_oxygens_on_Hf": 0.47}}, "Si_O_Si_bridges": 40, "oxygens_on_one_Si": 16, "O_O_bonds": 0}, "structure_from_the_learned_potentials": {"cell_angstrom": [10.5, 10.5, 29.0], "elements": "O O O O O O O O O Si O O Si Si O Si Si Si O O O O O O O Si O O O O O Si O O O O O O O O O O Si Si Si O Si O O O Si O O O Si Si O O Si Si Si O Si O Si Si O O Si O Si Si O Hf O O O O O O O Hf Hf O O O Hf Hf O Hf O O O Hf Hf O Hf O O O Hf O O O O O O Hf O O O O Hf O O Hf O Hf Hf O O O O Hf O Hf O O O O O Hf O Hf Hf O Hf Hf O Hf O Hf O O O O O Ti Lu O O O Lu O O O Lu Ti O O O O Ti O Lu Ti", "tags": "1001000100101011101011011101100011011110001100100000001011101111101100002221211212211121211222111111121212112122211111221221121112222212212221221111111111111111111111", "positions_angstrom": [[2.384, 2.594, 10.088], [7.977, 2.748, 6.908], [0.426, 9.484, 7.491], [5.742, 9.96, 13.323], [2.584, 2.646, 5.781], [4.185, 0.449, 6.242], [9.515, 9.741, 5.304], [1.58, 5.793, 9.896], [2.039, 4.202, 7.807], [7.746, 1.691, 8.104], [9.463, 9.117, 20.017], [6.371, 1.012, 7.647], [2.419, 1.104, 9.502], [0.568, 9.525, 5.864], [5.397, 7.364, 13.067], [5.27, 4.964, 9.725], [1.344, 5.565, 11.486], [9.56, 9.828, 8.278], [6.461, 0.12, 10.308], [1.297, 8.131, 5.367], [8.498, 6.211, 10.148], [3.824, 0.374, 9.819], [8.597, 4.931, 5.667], [9.266, 7.732, 12.253], [7.582, 2.271, 9.609], [3.302, 3.236, 11.239], [0.085, 3.268, 6.279], [6.198, 5.841, 16.57], [5.613, 5.96, 10.943], [8.351, 9.051, 7.523], [9.152, 0.88, 8.108], [5.559, 10.349, 6.9], [0.619, 8.512, 14.597], [10.26, 5.3, 11.82], [2.138, 6.81, 7.543], [1.187, 0.426, 10.318], [9.725, 9.332, 9.8], [7.161, 1.995, 12.324], [2.392, 4.395, 11.911], [9.245, 4.48, 8.251], [2.243, 1.184, 7.933], [7.773, 6.522, 7.618], [8.916, 6.25, 11.716], [4.869, 8.839, 12.583], [9.147, 3.828, 6.743], [1.614, 5.299, 5.484], [2.428, 2.638, 15.884], [8.038, 7.598, 5.281], [1.598, 0.23, 5.531], [6.657, 4.666, 8.878], [1.607, 3.85, 6.289], [4.051, 5.562, 8.801], [10.165, 6.702, 6.647], [6.602, 9.758, 5.76], [7.431, 1.289, 10.895], [1.216, 6.734, 6.208], [2.992, 6.944, 14.994], [1.763, 6.86, 12.338], [5.109, 9.87, 9.739], [2.69, 1.112, 6.364], [5.993, 5.922, 12.535], [3.287, 9.184, 13.064], [10.31, 10.312, 10.95], [4.848, 8.796, 10.928], [0.478, 2.089, 19.024], [8.066, 5.465, 8.798], [4.69, 3.639, 10.492], [9.005, 0.794, 11.237], [8.619, 6.443, 6.245], [5.19, 9.317, 8.132], [2.451, 5.576, 8.555], [8.099, 9.102, 5.911], [5.574, 3.928, 21.901], [4.105, 7.428, 23.289], [2.809, 2.181, 23.664], [2.395, 5.071, 17.684], [5.251, 9.178, 23.714], [9.59, 5.479, 16.516], [5.401, 4.722, 13.411], [8.104, 3.93, 21.711], [9.488, 5.648, 19.515], [6.691, 5.678, 22.192], [1.44, 2.181, 22.189], [1.72, 2.416, 20.031], [1.651, 5.681, 19.998], [0.867, 3.056, 15.848], [1.442, 9.18, 22.186], [0.505, 5.826, 18.107], [0.002, 2.178, 23.715], [3.022, 0.397, 19.528], [7.976, 3.355, 17.703], [2.81, 9.183, 23.661], [2.808, 5.684, 23.663], [4.104, 0.428, 23.291], [8.432, 3.733, 19.584], [4.21, 2.089, 19.605], [3.188, 3.98, 19.345], [1.645, 9.226, 20.007], [1.135, 0.706, 18.411], [4.393, 7.25, 18.017], [5.568, 9.134, 18.369], [2.855, 7.43, 21.704], [6.404, 8.784, 16.464], [5.249, 5.677, 23.714], [6.513, 0.497, 18.18], [8.059, 5.681, 23.668], [7.096, 2.241, 20.075], [5.124, 1.913, 17.668], [0.324, 3.931, 21.902], [6.902, 9.222, 20.024], [0.326, 7.43, 21.901], [0.003, 9.18, 23.714], [9.355, 7.43, 23.294], [4.1, 0.081, 17.805], [0.066, 3.496, 18.279], [9.468, 3.53, 16.332], [4.248, 5.67, 19.897], [0.127, 9.306, 18.458], [4.103, 3.927, 23.292], [8.105, 0.43, 21.71], [9.356, 7.696, 17.807], [8.061, 2.182, 23.669], [8.106, 7.429, 21.71], [7.714, 7.172, 16.485], [3.504, 3.734, 15.224], [6.692, 2.18, 22.194], [6.97, 5.424, 19.963], [6.883, 7.348, 18.429], [4.126, 9.123, 19.838], [2.854, 0.43, 21.705], [5.576, 0.43, 21.902], [9.357, 0.428, 23.293], [0.326, 0.43, 21.898], [1.44, 5.681, 22.188], [2.943, 7.402, 19.545], [5.251, 2.179, 23.719], [6.692, 9.179, 22.191], [8.068, 0.434, 19.529], [5.578, 7.429, 21.901], [9.354, 3.929, 23.296], [8.06, 9.182, 23.667], [8.415, 7.385, 19.695], [2.852, 3.93, 21.708], [0.002, 5.68, 23.716], [8.293, 8.103, 14.815], [1.435, 7.62, 18.081], [4.961, 4.099, 18.052], [5.662, 5.772, 18.627], [3.983, 5.587, 16.191], [0.328, 9.805, 12.377], [3.601, 2.125, 12.389], [8.575, 2.854, 14.685], [4.99, 2.755, 13.958], [9.608, 1.924, 19.88], [7.634, 5.774, 12.593], [2.676, 1.33, 14.949], [1.991, 0.774, 13.108], [2.147, 7.842, 13.796], [3.021, 2.459, 17.407], [0.217, 1.946, 13.027], [8.737, 0.076, 14.04], [5.719, 1.641, 15.68], [8.992, 1.774, 13.298], [9.187, 0.086, 17.887], [6.797, 10.299, 15.069], [9.565, 8.819, 13.703]]}, "structure_after_r2SCAN": {"cell_angstrom": [10.5, 10.5, 29.0], "elements": "O O O O O O O O O Si O O Si Si O Si Si Si O O O O O O O Si O O O O O Si O O O O O O O O O O Si Si Si O Si O O O Si O O O Si Si O O Si Si Si O Si O Si Si O O Si O Si Si O Hf O O O O O O O Hf Hf O O O Hf Hf O Hf O O O Hf Hf O Hf O O O Hf O O O O O O Hf O O O O Hf O O Hf O Hf Hf O O O O Hf O Hf O O O O O Hf O Hf Hf O Hf Hf O Hf O Hf O O O O O Ti Lu O O O Lu O O O Lu Ti O O O O Ti O Lu Ti", "tags": "1001000100101011101011011101100011011110001100100000001011101111101100002221211212211121211222111111121212112122211111221221121112222212212221221111111111111111111111", "positions_angstrom": [[2.4, 2.494, 10.145], [7.977, 2.748, 6.908], [0.426, 9.484, 7.491], [5.982, 9.884, 13.312], [2.584, 2.646, 5.781], [4.185, 0.449, 6.242], [9.515, 9.741, 5.304], [1.599, 5.755, 9.905], [2.039, 4.202, 7.807], [7.746, 1.691, 8.104], [9.717, 8.746, 19.627], [6.371, 1.012, 7.647], [2.439, 1.038, 9.49], [0.568, 9.525, 5.864], [5.566, 7.293, 13.079], [5.266, 4.934, 9.72], [1.403, 5.485, 11.492], [9.56, 9.828, 8.278], [6.507, 0.09, 10.236], [1.297, 8.131, 5.367], [8.526, 6.172, 10.149], [3.818, 0.272, 9.853], [8.597, 4.931, 5.667], [9.398, 7.653, 12.166], [7.614, 2.273, 9.611], [3.359, 3.146, 11.256], [0.085, 3.268, 6.279], [6.491, 5.403, 16.263], [5.628, 5.864, 10.985], [8.351, 9.051, 7.523], [9.152, 0.88, 8.108], [5.559, 10.349, 6.9], [0.871, 8.456, 14.568], [10.321, 5.191, 11.807], [2.138, 6.81, 7.543], [1.158, 0.338, 10.165], [9.688, 9.256, 9.774], [7.178, 1.919, 12.273], [2.465, 4.326, 11.91], [9.245, 4.48, 8.251], [2.243, 1.184, 7.933], [7.773, 6.522, 7.618], [9.001, 6.172, 11.698], [5.077, 8.777, 12.593], [9.147, 3.828, 6.743], [1.614, 5.299, 5.484], [2.685, 2.25, 15.719], [8.038, 7.598, 5.281], [1.598, 0.23, 5.531], [6.657, 4.666, 8.878], [1.607, 3.85, 6.289], [4.051, 5.562, 8.801], [10.165, 6.702, 6.647], [6.602, 9.758, 5.76], [7.466, 1.238, 10.849], [1.216, 6.734, 6.208], [3.16, 6.666, 14.88], [1.818, 6.788, 12.33], [5.143, 9.816, 9.741], [2.69, 1.112, 6.364], [6.091, 5.838, 12.55], [3.49, 9.058, 13.041], [10.355, 10.214, 10.887], [5.003, 8.728, 10.932], [0.726, 1.676, 18.667], [8.066, 5.465, 8.798], [4.706, 3.576, 10.443], [9.046, 0.719, 11.194], [8.619, 6.443, 6.245], [5.19, 9.317, 8.132], [2.451, 5.576, 8.555], [8.099, 9.102, 5.911], [5.817, 3.506, 21.521], [4.348, 7.006, 22.908], [3.052, 1.76, 23.283], [2.695, 4.689, 17.332], [5.494, 8.756, 23.334], [9.887, 5.133, 16.176], [5.489, 4.669, 13.484], [8.347, 3.508, 21.331], [9.757, 5.252, 19.151], [6.934, 5.256, 21.812], [1.683, 1.759, 21.808], [1.961, 1.987, 19.679], [1.911, 5.254, 19.632], [1.131, 2.728, 15.626], [1.684, 8.758, 21.806], [0.828, 5.411, 17.758], [0.245, 1.756, 23.335], [3.265, 0.02, 19.164], [8.235, 2.983, 17.373], [3.053, 8.761, 23.281], [3.051, 5.262, 23.282], [4.347, 0.006, 22.911], [8.731, 3.342, 19.236], [4.481, 1.682, 19.37], [3.445, 3.57, 19.011], [1.889, 8.827, 19.625], [1.38, 0.31, 18.032], [4.658, 6.846, 17.666], [5.791, 8.705, 18.021], [3.097, 7.008, 21.324], [6.556, 8.31, 16.121], [5.492, 5.256, 23.334], [6.88, 0.025, 17.629], [8.302, 5.259, 23.288], [7.303, 1.806, 19.613], [5.511, 1.576, 17.529], [0.567, 3.509, 21.522], [7.135, 8.848, 19.637], [0.568, 7.008, 21.521], [0.246, 8.758, 23.334], [9.598, 7.008, 22.914], [4.432, -0.255, 17.521], [0.298, 3.119, 18.001], [9.732, 3.214, 16.028], [4.506, 5.289, 19.565], [0.393, 8.9, 18.062], [4.346, 3.505, 22.912], [8.348, 0.008, 21.329], [9.592, 7.318, 17.458], [8.304, 1.76, 23.289], [8.349, 7.007, 21.33], [7.954, 6.782, 16.191], [3.745, 3.28, 14.977], [6.935, 1.758, 21.814], [7.245, 5.007, 19.613], [7.141, 6.934, 18.11], [4.358, 8.708, 19.482], [3.097, 0.008, 21.325], [5.819, 0.008, 21.522], [9.6, 0.006, 22.912], [0.569, 0.008, 21.518], [1.683, 5.259, 21.808], [3.207, 7.001, 19.178], [5.494, 1.757, 23.338], [6.935, 8.757, 21.811], [8.344, 0.006, 19.12], [5.821, 7.007, 21.52], [9.597, 3.507, 22.915], [8.303, 8.76, 23.286], [8.703, 6.981, 19.333], [3.095, 3.508, 21.327], [0.245, 5.258, 23.336], [8.604, 7.88, 14.67], [1.693, 7.216, 17.725], [5.247, 3.695, 17.771], [5.916, 5.37, 18.307], [4.326, 5.181, 15.764], [0.465, 9.682, 12.259], [3.746, 2.02, 12.361], [8.696, 2.726, 14.416], [5.428, 2.51, 13.739], [9.854, 1.483, 19.516], [7.728, 5.67, 12.584], [2.771, 0.848, 14.908], [2.19, 0.552, 13.016], [2.359, 7.705, 13.782], [3.288, 2.109, 17.244], [0.401, 1.779, 12.893], [8.951, -0.073, 13.988], [5.965, 1.452, 15.512], [9.194, 1.576, 13.144], [9.451, -0.327, 17.463], [7.085, 10.1, 15.149], [9.809, 8.701, 13.639]]}, "run_times": ["melt and quench of 2 cells with the learned potential PET-MAD, 64 runs (166 atoms): 2,174 to 5,168 s each on 4 vCPUs (AMD EPYC, Intel Xeon).", "r²SCAN relaxation, 128 runs (166 atoms): 127 to 1,199 s each on 16 vCPUs (AMD EPYC, Intel Xeon).", "HSE06 single point, 3 runs (166 atoms): 508 to 997 s each on 16 vCPUs (AMD EPYC, Intel Xeon)."]}